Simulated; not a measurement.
{"formula": "Sr4PSe2Cl", "space_group": "I4/mmm", "property": "effective masses", "method": {"name": "r²SCAN+rVV10 without spin–orbit coupling or phonons, as the bare bands' conductivity masses, averaged over each edge's carriers at 300 K", "program": "The DFT code and BoltzTraP2 26.3.1", "known_error": "In our tests against HSE06 with spin–orbit coupling, r²SCAN's mean masses were 8% off for the electrons of 12 semiconductors and 13% off for the holes of nine, which were mostly too light."}, "notes": ["A carrier's mass is the harmonic mean over directions.", "The distance to the next band is the least at one k-point, among the states within 0.1 eV of the edge.", "Spin–orbit coupling splits a degenerate valence top, and can make the holes' density-of-states mass lighter.", "Coordinates of k are in the reciprocal axes of the conventional cell.", "The remaining notes are on the crystal's structure and ground state.", "The gap in r²SCAN+rVV10 is typically 20 to 30% too narrow, by our tests."], "structure": {"cell": {"a": 6.167, "c": 12.54}, "sites": [["Sr", "4c", 0, 0.5, 0], ["Sr", "4e", 0, 0, 0.2345], ["P", "2a", 0, 0, 0], ["Se", "4d", 0, 0.5, 0.25], ["Cl", "2b", 0, 0, 0.5]], "relaxed_in": "r²SCAN+rVV10", "starting_structure": "a calculated one from the Alexandria database"}, "values": {"electron_mass_mₑ": 0.41, "electron_masses_by_direction_mₑ": {"in the ab plane": 0.37, "along c": 0.52}, "electron_density_of_states_mass_mₑ": 0.7, "effective_density_of_conduction_states_at_300_K_per_cm3": 1.5e+19, "conduction_bottom_at": "Γ", "distance_to_the_next_conduction_band_eV": 0.0, "hole_mass_mₑ": 0.71, "hole_masses_by_direction_mₑ": {"in the ab plane": 0.57, "along c": 1.4}, "hole_density_of_states_mass_mₑ": 1.2, "effective_density_of_valence_states_at_300_K_per_cm3": 3.3e+19, "valence_top_at": "zone-boundary point k = (0, 0, 1)", "distance_to_the_next_valence_band_eV": 0.0}, "ground_state": {"method": "r²SCAN+rVV10", "program": "dft", "energy_above_hull_meV_per_atom": 4, "magnetic_order": "none"}, "notes_on_the_results": {"notes": ["Two bands meet at the valence top, to within 5 meV."]}, "run_times": {"this_property": ["r²SCAN+rVV10 single point with band energies (8 atoms, 36 k-points, bands at 30 k-points): 6 s on 4 vCPUs (AMD EPYC).", "r²SCAN+rVV10 single point with band energies, 5 runs (8 atoms, 36 k-points): from 4 s (bands at 106 k-points) to 8 s (bands at 320 k-points) on 16 vCPUs (AMD EPYC), summing to 29 s.", "BoltzTraP2, band interpolation and Boltzmann transport (8 atoms, 6 bands, 444 irreducible k-points): 14 s on 4 vCPUs (AMD EPYC).", "Together these used 9.1 vCPU-minutes."]}}